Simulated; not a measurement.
{"film": "Rh", "face": "Rh(111)", "precursor": "Rh(CH2CHCHCH2)Cp", "co_reactants": ["H2"], "abbreviations": {"CpH": "cyclopentadiene, C5H6", "Cp": "cyclopentadienyl, C5H5"}, "about": "A calculated cycle of thermal atomic layer deposition (ALD), in growth on one face of the film itself, so it says nothing of nucleation on another material. Its values are calculated, and use a measurement only where they say so. The precursor and the process may never have been tried, and volatility wasn't calculated. * marks an adsorbed species, (g) a gas and (s) a solid. Formulas show which atoms are joined, and no multiple bonds.", "caveat": "In rev-vdW-DF2's tests of this slab with Cl, CO and an adatom, a finer k-mesh than the energies' moved an energy of adsorption by up to 0.01 eV (0.6%), a wider cell (where the site was the same) by 0.04 eV (2.1%), and more held layers by 0.06 eV (3.0%), where the percentages are of those energies' mean size. The clean slab has no moment in rev-vdW-DF2, but r²SCAN+rVV10 has a magnetic state that is 3 meV an atom lower, which isn't used.", "series": ["Thermal ALD on Rh(111) with H2, in which the metal's precursor changes", "Thermal ALD on Rh(111) from Rh(CH2CHCHCH2)Cp, in which the co-reactant changes", "Thermal ALD from Rh(CH2CHCHCH2)Cp and H2, in which the film or its face changes"], "conditions": "Rh(CH2CHCHCH2)Cp at 10 Pa for 2 s, then H2 at 100 Pa for 10 s, each followed by 5 s in vacuum.", "method": {"slab": "The slab was cut from the crystal at rev-vdW-DF2's lattice (a = 3.811 Å), and is 6.6 Å thick, with its lowest 50% of atoms held.", "dft": "Plane-wave PAW DFT in our DFT code. Each adsorbed fragment and each step was calculated alone on a slab about 11 to 14 Å wide. Learned potentials proposed poses and paths, and rev-vdW-DF2 gave the structures and the adsorbates' harmonic vibrations. r²SCAN+rVV10, optB88-vdW and RPBE are single points on those. optB88-vdW is close kin to rev-vdW-DF2, so their agreement shows little. RPBE has no dispersion, and can leave a molecule unbound on those structures, which acts as a false barrier to its landing, so its kinetics means little for bulky precursors.", "network": "The steps were listed by rule: the loss of each ligand, the scissions of small fragments, chosen transfers of H and of ligands, and the ways to volatile products. A step outside that list may be faster. A metal complex or silane that any of our cycles doses is taken only in the pose in which it lands, even where a step makes it on the face. Some have a form that is lower by 0.2 to about 2 eV, so such a step can be far too slow. A larger ligand breaks down only by the one or two routes that a rough search with the learned potential PET-MAD found easiest, and takes H in one order. That choice matters: for one Ru precursor, adding other cycles' carbon fragments cut the growth 7 to 600 times, and the precursor's own deposition thousands of times.", "rates": "Harmonic transition-state theory, on the adsorbates' own modes less a saddle's lowest, with those under 50 cm⁻¹ raised to that, and ideal gases with their full entropy. There's no tunnelling, and equivalent paths count once. Diffusion and a molecule's landing in its adsorbed state are assumed to have no barrier. An atom joins or leaves a solid, with no barrier, as a bare adatom. On a flat face a lone one usually lies well above the solid, so the last ligand may leave more easily at a real step or island. A metal atom can also do so with one of the face's O, as at a kink, and in a further run with one halogen. Either can give etching, which may or may not be real. Where DFT's layers of a compound film's own elements, or of Al or Zn, gather into islands, atoms also pass straight between those and the solids, which can speed etching as well as growth, though a step's values are a lone adatom's. Other atoms first have to leave theirs.", "simulation": "Our own mean-field rate equations, with 15 sites a nm² and nothing fitted to measurements, ran from the clean face for up to 100 cycles. Residues can go on building up for thousands, so even a growth that isn't marked as still changing may later fall, or stop. By-products never return, one with a metal, Si or B but no C or H leaves no faster than its vapour pressure in that functional allows (where it isn't also a reactant, and the calculated solids and 100 Pa of O2 can make it up; RPBE's is often many powers of ten above the others', and can give false etching), and the face keeps its structure. In a cycle, residues stay on top and block the face, and a solid that their chemical potentials favour is only noted. The precursor was also run by itself, on the steps that all its cycles on this face share, and once more with its metal's carbides, nitrides, oxides and phosphides free to grow and one atomic layer of the film within reach. Any carbon of its own can also become graphite, with no barrier, in a third such run, and in no other. In those three its own O, and its N except on a nitride, are crowded as its other fragments are. No other solid has a surface of its own, so the model can miss the growth of an oxide that ends a real window. The cycles ended sooner only where they repeated exactly, or were very slow to integrate. Any others are marked as still changing if their deposit varied by over 5% plus 0.005 atoms a nm² in the last 30, unless they swing. A swing's mean can depend on the time steps. Bare foreign adatoms that are under 1e-20 a site name no solid, unless the face also holds islands of them, or bare carbon chains.", "crowding": "A fragment's binding weakens as in DFT's layers of it, or of one with the same two or more atoms other than H, and steeply beyond the densest, which a small cell can make too sharp for a large ligand. Any other, and NH3, is raised by the layer's spreading pressure times its van der Waals footprint, and if it's volatile by at most its binding. Any attraction in DFT's layers is left out, unless single atoms gather into islands. A gas with a calculated vapour pressure counts as volatile above 1e-4 Pa, a sharp switch that can itself start or stop the growth. Only this cycle's own layers lend their curves, so another cycle on this face may crowd the same fragment differently. A molecule that may lie on top of the layer takes almost no room, so one that evaporates slowly can pile up past a layer. A metal complex's saddle is raised as its reactants are, and any other by the mean of its two sides. There are no hydrogen bonds between unlike species, so NH3 and H2O are hindered too much. In 5678 of our rev-vdW-DF2 calculations of a fragment or a saddle in a layer of another, made after this rule was chosen, the mean rise was 0.52 eV, and 0.80 eV by this rule, whose mean error was 0.50 eV (77% of the rises' mean size). 40% of those layers were of O, CO, Cl or F, and 75% on pure metals. A full layer can jam, since a step's products need their whole size in it, which can give a false lack of growth. Growth can be very sensitive to those sizes: making one residue 7% smaller cut one cycle's a hundredfold, and giving fragments that differ only in H their own sizes, in place of one, moved some onsets by over 200 K, in several functionals alike. The model also assumes that H crowds only H, that bare metal atoms crowd only each other, that a co-reactant's own O, N, halogen, Si, B, Al or Zn species crowd only each other (but for O beside a halide or oxide precursor), and that all the rest crowd each other. In DFT's layers those groups do crowd each other. The assumption stands in for a real layer's defects and for reactions on top of it, so the groups' amounts can add up to more than a real face holds. One further run has a single group. Where a layer was calculated in two cells, and its lone fragment binds more strongly in the wider one than in the narrower, that gain counts as part of the crowding here, also for the fragments that take its curve, and so isn't in the printed steps."}, "checks_against_measurements": ["This model missed our pass mark against published processes (70% of each outcome right, and temperatures within 50 K, better than guessing their median and 75% in order). So did an earlier version, whose cases guided its changes. It ran at its own doses, on flat faces, and is fitted to no case, but wasn't built blind to any. Growth counted, self-limited or not, at any temperature that the paper tried, unless one foreign solid stayed favoured. The figures are rev-vdW-DF2's. Its new cases are too few for a pass. Of 6 processes that grew the metal, it grew it in 3, but all of those are just old cases with one more dose. In 6 that grew an oxide or a nitride, it grew no metal, but nothing else either. For 7 precursors, its temperatures of decomposition were a mean 219 K from the published ones (42% of the absolute temperature; +162 K with its sign), or 120 K (23%; +40 K) if their carbon can become graphite, against 85 K for guessing their median. Many of the published ones are only upper bounds, and one is disputed. On the old cases, which are no test of the changes, it grew the metal in 19 of the 24 that did (RPBE in 4, and rev-vdW-DF2 in 2 if every adsorbate crowds every other), and wrongly in 3 of the 11 that didn't. It was off by 78 K (16%; +58 K) in 18 lowest reported temperatures of growth, against 47 K for guessing, and by 267 K (50%; +255 K) in 8 of decomposition, or 126 K (24%; +37 K) with graphite, against 86 K. Temperatures outside 50 to 650 °C count as those ends, and without graphite 9 of the 15 precursors didn't decompose below 650 °C. Most of the processes that grew the metal burn the ligands of Ru, Rh or Ir, and none confirms the model's growth from a chloride, or of a silicide or an aluminide.", "Against the tabulated enthalpies of 26 whole reactions of 12 precursors (halides, carbonyls and RuO₄), for each molecule of precursor, the mean absolute error was 1.57 eV (47% of the mean size) in rev-vdW-DF2, 1.59 (47%) in r²SCAN+rVV10, 1.94 (57%) in optB88-vdW and 1.76 (52%) in RPBE. Every one was too far uphill in every method, so the methods' spread doesn't show this error. VASP repeated three of them in all but RPBE, and was a further 0.05 to 0.36 eV uphill (2% to 13% of the error). In rev-vdW-DF2, 93 differences between them of over 0.3 eV (5.1 on average) were 15% off, and 95% had the right sign. So rev-vdW-DF2 missed our pass mark (0.5 eV and 15%). For 3 that burn two precursors' ligands, the mean absolute error was 5.53 eV (8.9% of the mean size) in rev-vdW-DF2, 4.46 (7.1%) in r²SCAN+rVV10, 5.67 (9.1%) in optB88-vdW and 4.88 (7.8%) in RPBE. So rev-vdW-DF2 missed our pass mark (the same).", "Against 15 barriers of small molecules on Ru, Rh, Ir and NiAl, derived from measurements (three are those of functionals that match molecular beams, one of them RPBE), the mean absolute error was 0.41 eV (46% of the mean size) in rev-vdW-DF2, 0.50 (55%) in r²SCAN+rVV10, 0.35 (39%) in optB88-vdW and 0.16 (18%) in RPBE. On average rev-vdW-DF2 put the 7 from the gas 0.56 eV (77%) too low, the 5 splittings on the surface 0.29 eV (31%) too low and the 3 recombinations 0.28 eV (22%) too high. In rev-vdW-DF2, 29 differences between them of over 0.2 eV (0.87 on average) were 58% off, and 86% had the right sign. So rev-vdW-DF2 missed our pass mark (0.2 eV and 25%, with differences under 50% off and 85% right in sign). RPBE met it. Trends between faces are barely tested. No measured case had a halogen, a precursor or a large ligand, or was on Mo or a silicide.", "Against 9 binding energies of H, O and small molecules on Ru, Rh and Ir, derived from measurements, the mean absolute error was 0.33 eV (29% of the mean size) in rev-vdW-DF2, 0.49 (43%) in r²SCAN+rVV10, 0.33 (29%) in optB88-vdW and 0.29 (25%) in RPBE. In rev-vdW-DF2, all of them were too strong. RPBE's error is mostly that of NH₃ and two alkanes, which it binds too weakly or not at all. In rev-vdW-DF2, 7 differences between them of over 0.2 eV (0.61 on average) were 25% off, and 100% had the right sign. So rev-vdW-DF2 missed our pass mark (0.2 eV and 25%, with differences under 50% off and 85% right in sign). Trends between faces are barely tested. No measured case had a halogen, a precursor or a large ligand, or was on Mo or a compound."], "this_network": {"fragments": 60, "steps": {"with a saddle": 82, "with an estimated top": 1}, "layers": 9}, "how_steps_are_given": "Each functional's list is the reaction energy and the barrier (electronic, in eV), and log10 of the rate constant per second at 200, 300 and 400 °C. All are for the bare face, and count from reactants that lie apart, so crowding changes them. A rate is the constant times each reactant's coverage, and a landing's is for one site at its dose's pressure. The bonds and the prefactor are rev-vdW-DF2's, and the prefactor goes with the electronic barrier at 300 °C. The lists of fastest steps rank only scissions, chosen transfers and desorption, and not additions or most other reverse steps, which may be faster.", "cycle": {"simulation": "rev-vdW-DF2's at 350 °C", "outcome": "self-limited growth", "its last cycle's balance for each Rh atom, to two figures, without traces but with side reactions, which an endless supply of gas can make huge": "Rh(CH2CHCHCH2)Cp(g) + 11 H2(g) → Rh(s) + 0.14 CpH(g) + 0.14 C2H4(g) + 7.9 CH4(g)", "route": "One closed route along that cycle's net flows, for one unit of Rh. Others run beside it, so its net reaction needn't be the balance.", "net": {"reaction": "Rh(CH2CHCHCH2)Cp(g) + 25/2 H2(g) → Rh(s) + 9 CH4(g)", "electronic energy, and free energy at 200, 300 and 400 °C with each gas at 1 bar, in eV": {"rev-vdW-DF2": [-10.9, -6.87, -6.43, -5.95], "r²SCAN+rVV10": [-12.12, -8.1, -7.65, -7.17], "optB88-vdW": [-10.9, -6.88, -6.43, -5.95], "RPBE": [-11.78, -7.75, -7.31, -6.83]}, "agreement": "The functionals agree on the sign at 300 °C, where they differ by up to 1.22 eV, or 18% of its mean size.", "by_other_methods": {"about": "Enthalpy at 298 K, partly from measurement. The gases and the solid's free atoms are in each method, in Gaussians, with rev-vdW-DF2's vibrations. The atoms condense by their elements' measured enthalpies of sublimation (CRC Handbook, 2000), and a compound forms from its elements in rev-vdW-DF2. It has no spin–orbit coupling, whose lowering of a heavy atom would put deposition further downhill. No rate or simulation uses it. Against the tabulated enthalpies of 12 reductions of gaseous halides and oxides by H₂, the mean absolute error was 0.46 eV (20% of the mean size) in ωB97M-V, 0.55 (23%) in ωB97M(2) and 0.35 (15%) in CCSD(T). So ωB97M-V missed our pass mark (0.5 eV and 15%). On the 26 reactions by which the slabs' methods were checked, the mean absolute error was 0.72 eV (21% of the mean size) in ωB97M-V, 0.85 (25%) in ωB97M(2) and 0.32 (9.4%) in CCSD(T). On the 3 that burn ligands, the mean absolute error was 1.68 eV (2.7% of the mean size) in ωB97M-V, 1.68 (2.7%) in ωB97M(2) and 0.32 (2.1%) in CCSD(T) (on the 1 that gave a value). No scored case had Rh or Ir.", "enthalpy_at_25_°C_eV": {"CCSD(T)": -9.66, "ωB97M-V": -10.45, "ωB97M(2)": -9.74}}}, "doses": [{"dose": "Rh(CH2CHCHCH2)Cp", "sum": "Rh(CH2CHCHCH2)Cp(g) → Rh(s) + CCHCHCHC* + CCHCHC* + 3 H2(g)", "steps": [{"step": "Rh(CH2CHCHCH2)Cp(g) → Rh(CH2CHCHCH2)(Cp)*", "rev-vdW-DF2": [-2.83, 0.0, 3.7, 3.7, 3.7], "r²SCAN+rVV10": [-3.29, 0.0, 3.7, 3.7, 3.7], "optB88-vdW": [-2.8, 0.0, 3.7, 3.7, 3.7], "RPBE": [-0.57, 0.0, 3.7, 3.7, 3.5]}, {"step": "Rh(CH2CHCHCH2)(Cp)* → Rh(CH2CHCHCH2)* + (Cp)*", "rev-vdW-DF2": [-0.59, 0.0, 12.3, 12.3, 12.3], "r²SCAN+rVV10": [-0.69, 0.0, 12.3, 12.3, 12.3], "optB88-vdW": [-0.6, 0.0, 12.5, 12.5, 12.4], "RPBE": [-0.5, 0.0, 12.6, 12.6, 12.5], "bonds_at_the_saddle": "Rh–C 2.68 Å", "log10_prefactor": 12.3}, {"step": "(Cp)* → CHCHCHCHCH*", "rev-vdW-DF2": [0.36, 1.14, 1.6, 3.6, 5.0], "r²SCAN+rVV10": [0.31, 1.17, 1.3, 3.3, 4.8], "optB88-vdW": [0.44, 1.2, 0.9, 3.0, 4.5], "RPBE": [0.47, 1.23, 0.6, 2.8, 4.3], "bonds_at_the_saddle": "C–C 1.99 Å", "log10_prefactor": 13.6}, {"step": "Rh(CH2CHCHCH2)* → Rh(CH2CHCHCH)* + H*", "rev-vdW-DF2": [-0.21, 0.44, 9.5, 10.0, 10.4], "r²SCAN+rVV10": [-0.3, 0.39, 10.0, 10.5, 10.8], "optB88-vdW": [-0.1, 0.59, 7.9, 8.7, 9.3], "RPBE": [0.11, 0.63, 7.4, 8.3, 8.9], "bonds_at_the_saddle": "C–H 1.60 Å", "log10_prefactor": 13.9}, {"step": "Rh(CH2CHCHCH)* → Rh* + CH2CHCHCH*", "rev-vdW-DF2": [0.23, 0.53, 7.6, 8.6, 9.2], "r²SCAN+rVV10": [0.28, 0.53, 7.5, 8.5, 9.2], "optB88-vdW": [0.24, 0.55, 7.3, 8.3, 9.0], "RPBE": [0.22, 0.6, 6.8, 7.9, 8.6], "bonds_at_the_saddle": "Rh–C 2.73 Å", "log10_prefactor": 13.2}, {"step": "CHCHCHCHCH* → CHCHCHCHC* + H*", "rev-vdW-DF2": [-0.25, 0.33, 10.6, 11.1, 11.4], "r²SCAN+rVV10": [-0.31, 0.31, 10.8, 11.2, 11.5], "optB88-vdW": [-0.2, 0.38, 10.0, 10.6, 11.0], "RPBE": [-0.22, 0.37, 10.2, 10.7, 11.1], "bonds_at_the_saddle": "C–H 1.57 Å", "log10_prefactor": 13.9}, {"step": "CHCHCHCHC* → CCHCHCHC* + H*", "rev-vdW-DF2": [-0.23, 0.39, 10.6, 11.1, 11.6], "r²SCAN+rVV10": [-0.3, 0.35, 11.0, 11.5, 11.9], "optB88-vdW": [-0.21, 0.42, 10.2, 10.8, 11.3], "RPBE": [-0.27, 0.37, 10.8, 11.3, 11.7], "bonds_at_the_saddle": "C–H 1.50 Å", "log10_prefactor": 14.5}, {"step": "CH2CHCHCH* → CH2CHCHC* + H*", "rev-vdW-DF2": [-0.17, 0.39, 10.1, 10.7, 11.1], "r²SCAN+rVV10": [-0.27, 0.33, 10.7, 11.2, 11.5], "optB88-vdW": [-0.09, 0.47, 9.2, 9.9, 10.4], "RPBE": [-0.13, 0.43, 9.6, 10.2, 10.7], "bonds_at_the_saddle": "C–H 1.56 Å", "log10_prefactor": 14.1}, {"step": "CH2CHCHC* → CHCHCHC* + H*", "rev-vdW-DF2": [-0.03, 0.61, 7.8, 8.7, 9.3], "r²SCAN+rVV10": [-0.11, 0.59, 8.1, 8.9, 9.5], "optB88-vdW": [0.13, 0.73, 6.5, 7.6, 8.4], "RPBE": [0.15, 0.76, 6.3, 7.4, 8.2], "bonds_at_the_saddle": "C–H 1.62 Å", "log10_prefactor": 14.1}, {"step": "CHCHCHC* → CCHCHC* + H*", "rev-vdW-DF2": [-0.25, 0.33, 10.8, 11.2, 11.5], "r²SCAN+rVV10": [-0.31, 0.3, 11.0, 11.4, 11.7], "optB88-vdW": [-0.21, 0.38, 10.2, 10.7, 11.1], "RPBE": [-0.23, 0.36, 10.4, 10.9, 11.3], "bonds_at_the_saddle": "C–H 1.57 Å", "log10_prefactor": 14.1}, {"step": "2 H* → H2*, with no saddle by assumption", "times": "3", "note": "Many starts of H2* fell apart as they relaxed on the learned potential PET-MAD, so the simulation lets it split and rejoin with no saddle, beside any path that has one. DFT didn't test that.", "reaction_energy_eV": {"rev-vdW-DF2": 0.57, "r²SCAN+rVV10": 0.62, "optB88-vdW": 0.53, "RPBE": 0.53}}, {"step": "H2* → H2(g)", "times": "3", "rev-vdW-DF2": [0.47, 0.47, 9.4, 10.2, 10.7], "r²SCAN+rVV10": [0.65, 0.65, 7.4, 8.6, 9.3], "optB88-vdW": [0.39, 0.39, 10.3, 10.9, 11.3], "RPBE": [0.22, 0.22, 12.0, 12.3, 12.6], "log10_prefactor": 14.3}, {"step": "Rh* → Rh(s)", "reaction_energy_eV": {"rev-vdW-DF2": -1.55, "r²SCAN+rVV10": -1.62, "optB88-vdW": -1.47, "RPBE": -1.36}}]}, {"dose": "H2", "sum": "CCHCHCHC* + CCHCHC* + 31/2 H2(g) → 9 CH4(g)", "steps": [{"step": "H2(g) → H2*", "times": "31/2", "rev-vdW-DF2": [-0.47, 0.0, 5.8, 5.7, 5.7], "r²SCAN+rVV10": [-0.65, 0.0, 5.8, 5.7, 5.7], "optB88-vdW": [-0.39, 0.0, 5.8, 5.7, 5.7], "RPBE": [-0.22, 0.0, 5.8, 5.7, 5.7]}, {"step": "H2* → 2 H*", "times": "31/2", "rev-vdW-DF2": [-0.57, 0.02, 13.0, 13.1, 13.1], "r²SCAN+rVV10": [-0.62, 0.01, 13.0, 13.1, 13.1], "optB88-vdW": [-0.53, 0.04, 13.0, 13.1, 13.1], "RPBE": [-0.53, 0.03, 13.0, 13.1, 13.1], "bonds_at_the_saddle": "H–H 1.17 Å", "log10_prefactor": 13.3}, {"step": "CCHCHCHC* + H* → CHCHCHCHC*", "rev-vdW-DF2": [0.23, 0.62, 6.4, 7.6, 8.4], "r²SCAN+rVV10": [0.3, 0.65, 6.1, 7.3, 8.2], "optB88-vdW": [0.21, 0.63, 6.3, 7.5, 8.3], "RPBE": [0.27, 0.64, 6.2, 7.4, 8.3], "bonds_at_the_saddle": "C–H 1.50 Å", "log10_prefactor": 13.0}, {"step": "CHCHCHCHC* → CHCHCHC* + CH*", "rev-vdW-DF2": [0.06, 1.15, 1.6, 3.7, 5.1], "r²SCAN+rVV10": [-0.03, 1.19, 1.2, 3.3, 4.8], "optB88-vdW": [0.15, 1.14, 1.7, 3.7, 5.2], "RPBE": [0.12, 1.09, 2.3, 4.2, 5.6], "bonds_at_the_saddle": "C–C 1.96 Å", "log10_prefactor": 13.8}, {"step": "CCHCHC* + H* → CHCHCHC*", "rev-vdW-DF2": [0.25, 0.58, 7.1, 8.2, 9.0], "r²SCAN+rVV10": [0.31, 0.62, 6.7, 7.8, 8.7], "optB88-vdW": [0.21, 0.58, 7.0, 8.1, 8.9], "RPBE": [0.23, 0.59, 7.0, 8.1, 8.9], "bonds_at_the_saddle": "C–H 1.57 Å", "log10_prefactor": 13.3}, {"step": "CHCHCHC* → CHCHC* + CH*", "times": "2", "rev-vdW-DF2": [0.0, 0.92, 3.6, 5.3, 6.4], "r²SCAN+rVV10": [-0.09, 0.96, 3.2, 4.9, 6.1], "optB88-vdW": [0.0, 0.94, 3.4, 5.1, 6.3], "RPBE": [-0.01, 0.94, 3.5, 5.1, 6.3], "bonds_at_the_saddle": "C–C 1.94 Å", "log10_prefactor": 13.4}, {"step": "CHCHC* → CHC* + CH*", "times": "2", "rev-vdW-DF2": [-0.07, 1.14, 2.0, 4.1, 5.5], "r²SCAN+rVV10": [-0.16, 1.19, 1.5, 3.6, 5.1], "optB88-vdW": [0.0, 1.17, 1.7, 3.8, 5.2], "RPBE": [-0.01, 1.18, 1.6, 3.7, 5.2], "bonds_at_the_saddle": "C–C 2.00 Å", "log10_prefactor": 14.1}, {"step": "CHC* + H* → C2H2*", "times": "2", "rev-vdW-DF2": [-0.27, 0.7, 6.0, 7.3, 8.3], "r²SCAN+rVV10": [-0.17, 0.75, 5.4, 6.8, 7.8], "optB88-vdW": [-0.4, 0.7, 6.0, 7.3, 8.3], "RPBE": [-0.39, 0.7, 6.0, 7.3, 8.2], "bonds_at_the_saddle": "C–H 1.61 Å", "log10_prefactor": 13.5}, {"step": "C2H2* → 2 CH*", "times": "2", "rev-vdW-DF2": [-0.46, 0.68, 6.0, 7.1, 8.0], "r²SCAN+rVV10": [-0.57, 0.65, 6.3, 7.4, 8.2], "optB88-vdW": [-0.4, 0.73, 5.4, 6.7, 7.6], "RPBE": [-0.4, 0.72, 5.5, 6.8, 7.7], "bonds_at_the_saddle": "C–C 2.31 Å", "log10_prefactor": 13.1}, {"step": "CH* + H* → CH2*", "times": "9", "rev-vdW-DF2": [0.59, 0.64, 6.3, 7.5, 8.4], "r²SCAN+rVV10": [0.65, 0.69, 5.7, 7.1, 8.0], "optB88-vdW": [0.56, 0.64, 6.3, 7.6, 8.4], "RPBE": [0.55, 0.62, 6.6, 7.8, 8.6], "bonds_at_the_saddle": "C–H 1.44 Å", "log10_prefactor": 13.2}, {"step": "CH2* + H* → CH3*", "times": "9", "rev-vdW-DF2": [0.18, 0.59, 6.7, 7.9, 8.7], "r²SCAN+rVV10": [0.23, 0.64, 6.1, 7.4, 8.3], "optB88-vdW": [0.12, 0.58, 6.8, 7.9, 8.8], "RPBE": [0.14, 0.58, 6.8, 7.9, 8.8], "bonds_at_the_saddle": "C–H 1.58 Å", "log10_prefactor": 13.1}, {"step": "CH3* + H* → CH4*", "times": "9", "rev-vdW-DF2": [0.05, 0.67, 6.7, 8.0, 9.0], "r²SCAN+rVV10": [0.22, 0.79, 5.3, 6.9, 8.1], "optB88-vdW": [-0.15, 0.57, 7.7, 8.9, 9.8], "RPBE": [-0.47, 0.44, 9.0, 10.0, 10.7], "bonds_at_the_saddle": "C–H 1.55 Å", "log10_prefactor": 13.9}, {"step": "CH4* → CH4(g)", "times": "9", "rev-vdW-DF2": [0.14, 0.14, 11.2, 11.3, 11.3], "r²SCAN+rVV10": [0.21, 0.21, 10.6, 10.8, 10.9], "optB88-vdW": [0.19, 0.19, 10.8, 10.9, 11.0], "RPBE": [-0.11, 0.0, 13.0, 13.1, 13.1], "log10_prefactor": 12.6}]}]}, "competing_reactions": {"fastest_steps_of_each_reactant_and_ligand": {"Rh(CH2CHCHCH2)(Cp)*": [{"step": "Rh(CH2CHCHCH2)(Cp)* → Rh(CH2CHCHCH2)* + (Cp)*", "values": "as above"}, {"step": "Rh(CH2CHCHCH2)(Cp)* → Rh(cyclo[CCHCHCHCH])(CH2CHCHCH2)* + H*", "rev-vdW-DF2": [-0.86, 0.54, 8.0, 8.8, 9.4], "r²SCAN+rVV10": [-1.03, 0.54, 7.9, 8.8, 9.3], "optB88-vdW": [-0.76, 0.58, 7.6, 8.4, 9.1], "RPBE": [-0.59, 0.69, 6.4, 7.4, 8.2], "bonds_at_the_saddle": "C–H 1.60 Å", "log10_prefactor": 13.5}, {"step": "Rh(CH2CHCHCH2)(Cp)* → Rh(CH2CHCHCH)(Cp)* + H*", "note": "Its top is the highest of several saddles.", "rev-vdW-DF2": [-0.66, 0.63, 7.7, 8.6, 9.2], "r²SCAN+rVV10": [-0.72, 0.57, 8.3, 9.0, 9.6], "optB88-vdW": [-0.61, 0.76, 6.3, 7.4, 8.1], "RPBE": [-0.7, 0.95, 4.3, 5.7, 6.7], "bonds_at_the_saddle": "C–H 1.59 Å", "log10_prefactor": 14.1}, {"step": "Rh(CH2CHCHCH2)(Cp)* → Rh(CH2CHCHCH2)Cp(g)", "rev-vdW-DF2": [2.83, 2.83, -12.5, -7.3, -3.7], "r²SCAN+rVV10": [3.29, 3.29, -17.4, -11.3, -7.1], "optB88-vdW": [2.8, 2.8, -12.2, -7.0, -3.4], "RPBE": [0.57, 0.57, 11.6, 12.6, 13.1], "log10_prefactor": 17.6}], "H2*": [{"step": "H2* → 2 H*", "values": "as above"}, {"step": "H2* → H2(g)", "values": "as above"}], "CH2CHCHCH2*": [{"step": "CH2CHCHCH2* → CH2CHCCH2* + H*", "rev-vdW-DF2": [-0.04, 0.43, 9.8, 10.3, 10.7], "r²SCAN+rVV10": [-0.06, 0.43, 9.8, 10.3, 10.7], "optB88-vdW": [0.06, 0.53, 8.7, 9.5, 10.0], "RPBE": [0.1, 0.58, 8.2, 9.0, 9.6], "bonds_at_the_saddle": "C–H 1.61 Å", "log10_prefactor": 14.1}, {"step": "CH2CHCHCH2* → CH2CHCHCH* + H*", "rev-vdW-DF2": [-0.11, 0.5, 8.8, 9.5, 10.0], "r²SCAN+rVV10": [-0.14, 0.5, 8.7, 9.4, 9.9], "optB88-vdW": [-0.01, 0.6, 7.7, 8.6, 9.2], "RPBE": [0.05, 0.65, 7.2, 8.1, 8.8], "bonds_at_the_saddle": "C–H 1.59 Å", "log10_prefactor": 13.8}, {"step": "CH2CHCHCH2* → CH2CHCHCH2(g)", "rev-vdW-DF2": [2.32, 2.32, -6.1, -2.0, 1.0], "r²SCAN+rVV10": [2.73, 2.73, -10.5, -5.5, -2.1], "optB88-vdW": [2.23, 2.23, -5.2, -1.1, 1.7], "RPBE": [0.99, 0.99, 8.0, 9.7, 10.9], "log10_prefactor": 18.4}], "(Cp)*": [{"step": "(Cp)* → cyclo[CCHCHCHCH]* + H*", "rev-vdW-DF2": [0.69, 1.13, 2.8, 4.7, 6.0], "r²SCAN+rVV10": [0.66, 1.16, 2.6, 4.5, 5.9], "optB88-vdW": [0.74, 1.19, 2.3, 4.2, 5.6], "RPBE": [0.74, 1.19, 2.3, 4.2, 5.6], "bonds_at_the_saddle": "C–H 1.71 Å", "log10_prefactor": 14.7}, {"step": "(Cp)* → CHCHCHCHCH*", "values": "as above"}]}, "the_precursor_alone": {"about": "One dose and purge of the precursor on the clean face at 400 °C, in rev-vdW-DF2's simulation.", "gases_given_off_less_taken_up_per_nm2": {"H2(g)": 5.2, "Rh(CH2CHCHCH2)Cp(g)": -1.8, "CpH(g)": 0.04, "CH2CHCHCH2(g)": 0.021}, "left_on_each_nm2": {"CCHCHCHC*": 1.8, "CCHCHC*": 1.7}, "one_of_its_routes": "Rh(CH2CHCHCH2)Cp(g) → Rh(s) + CCHCHCHC* + CCHCHC* + 3 H2(g)", "steps": [{"step": "Rh(CH2CHCHCH2)Cp(g) → Rh(CH2CHCHCH2)(Cp)*", "values": "as above"}, {"step": "Rh(CH2CHCHCH2)(Cp)* → Rh(CH2CHCHCH2)* + (Cp)*", "values": "as above"}, {"step": "(Cp)* → CHCHCHCHCH*", "values": "as above"}, {"step": "Rh(CH2CHCHCH2)* → Rh(CH2CHCHCH)* + H*", "values": "as above"}, {"step": "Rh(CH2CHCHCH)* → Rh* + CH2CHCHCH*", "values": "as above"}, {"step": "CHCHCHCHCH* → CHCHCHCHC* + H*", "values": "as above"}, {"step": "CHCHCHCHC* → CCHCHCHC* + H*", "values": "as above"}, {"step": "CH2CHCHCH* → CH2CHCHC* + H*", "values": "as above"}, {"step": "CH2CHCHC* → CHCHCHC* + H*", "values": "as above"}, {"step": "CHCHCHC* → CCHCHC* + H*", "values": "as above"}, {"step": "2 H* → H2*, with no saddle by assumption", "times": "3", "values": "as above"}, {"step": "H2* → H2(g)", "times": "3", "values": "as above"}, {"step": "Rh* → Rh(s)", "values": "as above"}]}, "by_thermodynamics": {"about": "Each reactant's most favourable overall reaction by itself or with the film, whatever its rate, among the calculated solids and this network's gases, by rev-vdW-DF2's free energy at 300 °C.", "Rh(CH2CHCHCH2)Cp": {"reaction": "Rh(CH2CHCHCH2)Cp(g) → Rh(s) + 25/4 C(s) + 11/4 CH4(g)", "electronic energy, and free energy at 200, 300 and 400 °C with each gas at 1 bar, in eV": {"rev-vdW-DF2": [-4.74, -5.7, -5.88, -6.05], "r²SCAN+rVV10": [-4.87, -5.83, -6.01, -6.18], "optB88-vdW": [-4.88, -5.84, -6.02, -6.19], "RPBE": [-3.77, -4.73, -4.91, -5.08]}, "agreement": "The functionals agree on the sign at 300 °C, where they differ by up to 1.11 eV, or 19% of its mean size."}, "H2": "none"}, "decomposition_in_the_gas": {"method": "Single points in Gaussian bases in our DFT code, on PBE0-D3(BJ) structures, for the single steps that a search with the learned potential OrbMol-v2 found likeliest. Saddles have transition-state theory's rates, and bonds that break without one a ceiling, from rejoining at every collision. The rates are for 10 Pa of the vapour in 100 Pa of N2, and are forward ones alone, so less is lost where the products rejoin. Surfaces, chains and routes of several steps aren't counted, and can be far faster. Against 5 measured rates of silanes' and aluminium alkyls' eliminations at high pressure, the rates were off by a mean factor of 18.1 in ωB97M-V, 19.8 in PBE0-D3(BJ) and 86.0 in r²SCAN-D4. As free-energy barriers, in ωB97M-V, 8 differences between them of over 0.2 eV (0.68 on average) were 29% off, and 100% had the right sign. So ωB97M-V missed our pass mark (tenfold, with differences under 50% off and 85% right in sign). No transition metal's rate was checked, nor the slowing at low pressure. These rates aren't in the simulation.", "Rh(CH2CHCHCH2)Cp": {"fastest_at_400_°C": "Rh(CH2CHCHCH2)Cp → RhCp + CH2CHCHCH2", "doubts": ["Some of these results are doubtful; see the notes after them."], "log10 of a ceiling on the calculated channels' forward rate per second at 200, 300 and 400 °C": {"ωB97M-V": [-13.3, -7.4, -3.3], "PBE0-D3(BJ)": [-15.5, -9.2, -4.9], "r²SCAN-D4": [-17.8, -11.2, -6.5], "ωB97M(2)": [-20.0, -13.0, -8.1], "CCSD(T)": [-18.4, -11.7, -6.9]}, "notes_on_the_results": {"doubts": ["The fastest channel, Rh(CH2CHCHCH2)Cp → RhCp + CH2CHCHCH2, needs a change of spin, so its real rate may be lower by many powers of ten.", "ωB97M-V's energy of Rh(CH2CHCHCH2)Cp → RhCp + CH2CHCHCH2 is 47 kJ/mol below CCSD(T)'s 361 (both electronic), so the main value is unsure."]}}, "H2": {"fastest_at_400_°C": "H2 → 2 H", "log10 of a ceiling on the calculated channels' forward rate per second at 200, 300 and 400 °C": {"ωB97M-V": [-39.8, -31.6, -25.8], "PBE0-D3(BJ)": [-38.0, -30.1, -24.5], "r²SCAN-D4": [-39.4, -31.3, -25.6], "ωB97M(2)": [-39.8, -31.6, -25.8], "CCSD(T)": [-40.2, -31.9, -26.1]}}}}, "simulated_growth": {"about": "Simulated every 25 °C. Growth is the metal's atoms a nm² in the last cycle, and counts from 0.15. It's unlimited, as in chemical vapour deposition, if it's over 30 or if a dose of the precursor by itself still deposits over a quarter as much after 200 to 1,900 s of it, on the shared steps, which lack any traps or routes that this cycle's add. That deposit may then still be changing, by tenfold or more. What one reactant deposits otherwise is named at about that share, and etching is a net loss of the metal. Such rates assume an endless supply of gas. Self-limited growth needn't be saturated, since the cycle may clear the residues that stop a reactant by itself. A window is where growth is self-limited, the metal's share of the deposit is within 9 at.% of the film's, the precursor doesn't go on depositing with its residues, and no foreign solid is named. One is named only if it's favoured at the end of every dose (in unlimited growth, of the precursor's), among the elements and the incomplete set of compounds, nearly all binary, that were calculated. The face also has to hold over one atom a nm² of each of its foreign elements, even if only in whole ligands, so a solid may be favoured within a window too. Of several, the one that gains most for each of its atoms is named, though another may be more stable. Wherever growth passed those tests as self-limited, up to five cycles were also run with the precursor's dose 100 times as long, and likewise with that of any co-reactant with Al or Zn. The precursor's part of a deposit is its metal, and that co-reactant's is all the rest. Unless that part was then under 4.5 atoms a nm², or under 7.5 times the usual growth, whole runs followed with the dose 10 and 100 times as long, and one that swings gives its mean. A rise from one length to the next is steep if each usual dose's length adds over 0.15 atoms a nm², and over a quarter of the usual growth. Growth doesn't count as self-limited where that part passes 45 atoms a nm² (80 for the precursor on a metal, with a co-reactant of Si or B, or with one of Al or Zn where the precursor alone deposits under 0.15) with or after a steep rise, even if it then levels off. Where the hundredfold dose gave under 45, but over 13.5 and over 22.5 times the usual growth, a dose 1,000 times as long was run too, which counts only if its own rise is steep. All those runs start from the clean face, which a longer dose can poison sooner, so a rise can be missed. The amounts are given up to 400 °C, and not for the further runs. All four functionals put every checked deposition from a halide, a carbonyl or RuO4 too far uphill, by about half of its enthalpy's mean size, so a lack of growth, or etching, may be false even where they agree.", "doubt": "As the precursor lands, a ligand already lets go of much of its hold on the metal, so its binding includes that, and its first barriers aren't those of the whole molecule. Whether a search finds such a form is partly chance, and can make similar precursors' binding differ by over 2 eV. The precursor's carbon has no sink in the model's main runs, so any that stays shuts the face, and limits the growth by assumption. A lack of deposition by the precursor alone, or a window's upper end, is therefore no sign that it's stable. In the other limit, if its carbon can also become graphite with no barrier, which may be too easy, the precursor alone first goes on depositing at 450 °C in rev-vdW-DF2. Only bare C atoms and chains become graphite, so any other fragments can jam the face, and delay that by over 100 K. ", "rev-vdW-DF2": {"°C": [100, 150, 200, 250, 300, 350, 400], "Rh in a cycle": [0, 0.096, 0.2, 0.69, 1.7, 1.8, 1.8], "Rh from the precursor alone, with no sink for its carbon": [0, 0, 0, 0, 0, 0, 0.0073], "Rh from the precursor alone, if its residues can form solids, and its carbon graphite, with no barrier": [0, 0, 0, 0, 0.0086, 0, 0], "still_changing_in_the_last_cycle": "50 and 150 °C", "earlier_cycles_that_did_grow_where_the_last_doesn't,_if_ten_or_more": {"50 °C": 96, "75 °C": 21, "100 °C": 17, "150 °C": 44}, "C left in broken ligands by its first dose": [12, 13, 14, 15, 15, 16, 16], "at_100_°C_where_the_cycles_give_no_growth": {"left_on_each_nm2": {"CHCHC*": 5.3, "H*": 0.14}, "most_limiting_step": "None was confirmed. Making Rh(CH2CHCHCH2)(Cp)* → Rh(CH2CHCCH2)(Cp)* + H* ten times faster both ways raises the growth a few cycles later from 0.00066 to 0.0013, the most of 14 tried that pile up no residue, but that gain fades. Over the last 20 of 200 more cycles the mean growth is 2.6e-05 with that haste, and 2.4e-05 without. No other step was followed so long."}}, "r²SCAN+rVV10": {"°C": [100, 150, 200, 250, 300, 350, 400], "Rh in a cycle": [0, 0.47, 0.49, 2.8, 2.6, 2.2, 2.0], "Rh from the precursor alone, with no sink for its carbon": [0, 0, 0, 0, 0, 0, 0], "Rh from the precursor alone, if its residues can form solids, and its carbon graphite, with no barrier": [0, 0, 0, 0, 0.011, 0, 0], "still_changing_in_the_last_cycle": "75, 150 and 200 °C", "earlier_cycles_that_did_grow_where_the_last_doesn't,_if_ten_or_more": {"75 °C": 93}, "C left in broken ligands by its first dose": [15, 15, 15, 16, 17, 17, 18]}, "optB88-vdW": {"°C": [100, 150, 200, 250, 300, 350, 400], "Rh in a cycle": [0.11, 0.17, 0.22, 0.26, 1.6, 1.8, 1.7], "Rh from the precursor alone, with no sink for its carbon": [0.015, 0, 0, 0, 0, 0, 0.0091], "Rh from the precursor alone, if its residues can form solids, and its carbon graphite, with no barrier": [0.015, 0, 0, 0, 0.0079, 0, 0], "C left in broken ligands by its first dose": [7.2, 12, 13, 14, 14, 14, 14], "at_125_°C_where_the_cycles_give_no_growth": {"left_on_each_nm2": {"CCHCHCHC*": 2.0, "CHCHC*": 1.3, "Rh(cyclo[CCHCHCHCH])(CH2CHCHCH2)*": 0.053}}}, "RPBE": {"outcomes": {"50 to 75 °C": "self-limited growth", "100 to 300 °C": "no growth of Rh, with solid C favoured", "325 to 425 °C": "self-limited growth, with solid C favoured", "450 to 650 °C": "self-limited growth"}, "°C": [100, 150, 200, 250, 300, 350, 400], "Rh in a cycle": [0.15, 0.0067, 0, 0.018, 0.14, 0.41, 0.53], "Rh from the precursor alone, with no sink for its carbon": [0, 0, 0, 0, 0, 0, 0], "Rh from the precursor alone, if its residues can form solids, and its carbon graphite, with no barrier": [0, 0, 0, 0.0086, 0, 0.059, 1.7], "still_changing_in_the_last_cycle": "100 °C", "earlier_cycles_that_did_grow_where_the_last_doesn't,_if_ten_or_more": {"100 °C": 96}, "C left in broken ligands by its first dose": [4.3, 8.5, 9.8, 11, 10, 8.9, 7.5]}, "rev-vdW-DF2, if every adsorbate crowds every other": {"50 to 125 °C": "self-limited growth", "150 °C": "no growth of Rh", "175 °C": "no growth of Rh, with solid C favoured", "200 to 300 °C": "self-limited growth, with solid C favoured", "325 to 575 °C": "self-limited growth", "600 to 650 °C": "unlimited growth, with solid C favoured"}}, "one_simulated_cycle": {"about": "Cycle 3 of rev-vdW-DF2's simulation at 350 °C, on each nm². Only the largest amounts are given.", "doses": [{"dose": "Rh(CH2CHCHCH2)Cp", "gases_given_off_less_taken_up": {"H2(g)": 5.2, "Rh(CH2CHCHCH2)Cp(g)": -1.8, "CpH(g)": 0.16, "CH2CHCHCH2(g)": 0.018}, "left_after_its_purge": {"CCHCHC*": 1.8, "CCHCHCHC*": 1.6}}, {"dose": "H2", "gases_given_off_less_taken_up": {"H2(g)": -25, "CH4(g)": 14, "C2H4(g)": 0.26, "CpH(g)": 0.086, "CH2CHCHCH2(g)": 0.049, "C2H2(g)": 0.0052}, "left_after_its_purge": {}}]}, "simulated_window_up_to_400_°C": {"rev-vdW-DF2": "175 and 300 to 400 °C", "r²SCAN+rVV10": "50 and 150 to 400 °C", "optB88-vdW": "325 to 400 °C", "RPBE": "50 to 75 °C", "agreement": "All have one, but no temperature is in all of them.", "rev-vdW-DF2, if every adsorbate crowds every other": "50 to 125 and 325 to 400 °C", "what the precursor's own deposition leaves of each window if its carbon can also become graphite with no barrier": {"rev-vdW-DF2": "175 and 300 to 400 °C", "r²SCAN+rVV10": "50 and 150 to 400 °C", "optB88-vdW": "325 to 400 °C", "RPBE": "50 to 75 °C"}, "caveat": "Within rev-vdW-DF2's window, a long dose of the precursor by itself favours solid C. It might go on decomposing on that solid, which the model can't show, so a real window may end far lower.", "solids_within_a_cycle": "At 350 °C rev-vdW-DF2 favours solid C after Rh(CH2CHCHCH2)Cp, by 0.97 eV an atom. The model keeps such atoms on top, for another dose to remove, so a real film may be less pure, or that solid.", "self-limited growth, without the window's other conditions": {"rev-vdW-DF2": "125 and 175 to 400 °C", "r²SCAN+rVV10": "50 and 150 to 400 °C", "optB88-vdW": "150 to 400 °C", "RPBE": "50 to 75 and 325 to 400 °C"}}}